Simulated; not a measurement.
{"formula": "MoFeB", "space_group": "Pnma", "property": "Bader charges", "method": {"name": "r²SCAN, with Bader's analysis of the density", "program": "our DFT code", "known_error": "In our tests on over 100 crystals, our DFT code's and VASP's mean charges of an element differed by 0.01 e in the median, and by about 0.3 e at most, in perchlorates, where our DFT code's match a calculation with all the electrons."}, "notes": ["A Bader charge is not an oxidation state: in a salt it's usually smaller, and in an alloy it also counts how the atoms share the space.", "Our own script averages the atoms' charges, and gives any maximum of the density on a bond between two like atoms of a non-metal or metalloid to those atoms.", "Electrons between the atoms, as in an electride, count as an atom's unless the density has a maximum there.", "The remaining notes are on the crystal's structure and ground state.", "r²SCAN puts the magnetic metals Cr, Fe and Co too low in energy beside many of their compounds, so one that has been made can seem unstable, most of all where that element is among its competing phases.", "r²SCAN can give a metal moments that are too large, or that the real one lacks, and can choose the wrong order."], "caution": "The crystal's structure or ground state is in some doubt; see the notes after the results.", "structure": {"cell": {"a": 5.832, "b": 3.123, "c": 6.916}, "sites": [["Mo", "4c", 0.0316, 0.25, 0.1676], ["Fe", "4c", 0.1401, 0.25, 0.5572], ["B", "4c", 0.264, 0.25, 0.8643]], "relaxed_in": "r²SCAN", "starting_structure": "a calculated one, made by putting other elements into a structure from the Materials Project or the Crystallography Open Database and relaxing it with the learned potential PET-OMat"}, "values": {"mean_charges_e": {"Mo": 0.77, "Fe": 0.19, "B": -0.96}, "mean_basin_volumes_Å3": {"Mo": 12.7, "Fe": 9.7, "B": 9.1}}, "ground_state": {"method": "r²SCAN", "program": "our DFT code", "energy_above_hull_meV_per_atom": 44, "magnetic_order": "antiferromagnetic"}, "notes_on_the_results": {"notes": ["The remaining notes are on the crystal's structure and ground state.", "In its magnetic order, a distortion strains the crystal by up to 0.4% and shifts atoms by up to 0.02 Å, which is averaged out in the structure that is given."]}, "run_times": {"this_property": ["Our DFT code, r²SCAN single point with Bader charges (24 atoms, 396 k-points, spin-polarised): 94 s on 16 vCPUs (AMD EPYC)."]}}